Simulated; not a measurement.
{"formula": "ScGaAl6", "space_group": "Cmmm", "property": "optical response and colour of a metal", "method": {"name": "r²SCAN", "program": "dft", "known_error": "In our tests on 21 metals, its reflectance near 633 nm missed the measured one by 4 percentage points in the median, but by 19 to 28 in copper, TiN and AuAl₂, and in an earlier test by 38 in VN."}, "notes": ["The spectrum is that of independent particles, without local fields or spin–orbit coupling. The free electrons' damping isn't calculated, but taken as 0.1 eV. The transitions between bands are smeared by 0.1 eV, and their lifetimes, which would smooth peaks and dips, are left out.", "A reflectance is a flat surface's at normal incidence, and the colour is that of its mirror reflection in daylight. They and ε are means over polarisations. The film is free-standing and has that mean ε, and the sunlight is AM1.5G. The sphere is far smaller than the wavelength, and a value for a range is a mean over photon energy.", "The lowest plasmon is taken as the first energy at which ε₁ rises through zero with an ε₂ under 2, or under 5 if that zero is sharp. The strongest peak of energy loss can lie far higher. Over 8 eV ε₁ often grazes zero, so the plasmon can be many eV wide, and another zero could have counted. Its energy hasn't been tested against measurement."], "structure": {"cell": {"a": 6.029, "b": 9.495, "c": 4.737}, "sites": [["Sc", "2a", 0, 0, 0], ["Ga", "2b", 0.5, 0, 0], ["Al", "4e", 0.25, 0.25, 0], ["Al", "4h", 0.287, 0, 0.5], ["Al", "4j", 0, 0.2232, 0.5]], "relaxed_in": "r²SCAN", "starting_structure": "a calculated one from the Alexandria database"}, "values": {"unscreened_plasma_energy_of_free_electrons_eV": 6.99, "least_unscreened_plasma_energy_over_polarisations_eV": 6.6, "polarisation_of_plasmon_and_onset": "along b", "lowest_plasmon_eV": 15.24, "interband_onset_eV": null, "reflectance_percent": {"450 nm": 77, "550 nm": 76, "633 nm": 74, "650 nm": 74}, "permittivity_at_633_nm": {"ε1": -22, "ε2": 43}, "interband_ε2": {"0.5 eV": 116, "0.75 eV": 76, "1 eV": 58, "1.25 eV": 57, "1.5 eV": 52, "2 eV": 42, "3 eV": 17, "5 eV": 4.4}, "plasmonic_quality_−ε1/ε2_at_633_nm": 0.52, "colour_CIELAB": {"L*": 90, "a*": -1, "b*": -1, "C*": 1}, "sunlight_absorbed_by_an_opaque_piece_percent": 24, "daylight_through_a_10_nm_film_percent": 8, "width_of_hyperbolic_range_eV": 0.0, "absorption_of_a_small_sphere_in_water_um2_per_um3": {"400 to 700 nm": 6.2, "700 to 1350 nm": 2.4}, "mean_interband_ε2_from_800_to_2500_nm": 66}, "ground_state": {"method": "r²SCAN", "program": "dft", "energy_above_hull_meV_per_atom": 115, "magnetic_order": "none"}, "notes_on_the_results": {"notes": ["The free electrons' plasma energy is 6.99 eV (6.6 along a, 7.7 along b and 6.6 along c). The plasmon is given for light polarised along b, where the crystal conducts best. With the transitions between bands, the lowest plasmon lies at 15.24 eV, where that polarisation's ε₁ rises through zero and ε₂, with the free electrons' part, is 0.08.", "For light polarised along b, the ε₂ of the transitions between bands is already over 1 at 0.3 eV, the lowest energy that is looked at, so no onset is given. A clear window, in which it stays under 1 just above the plasmon, is looked for only where the plasmon lies under 5 eV.", "At 633 nm, depending on the polarisation, it reflects 69% along a, 76% along b and 78% along c, a contrast of 9 points.", "The absorption of a small sphere of it in water has no strong, clear peak between 0.5 and 5 eV, but rises to 42 μm² per μm³ by 5 eV. The sphere's plasmon needs ε₁ near −3.5 and a small ε₂."]}, "run_times": {"this_property": ["r²SCAN single point with independent-particle optics (8 atoms, 504 k-points, 252-point k-mesh for the optics, 69 bands, k·p interpolation between the k-points): 84 s on 4 vCPUs (Intel Xeon)."]}}